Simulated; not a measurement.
{"formula": "PbGeO3", "space_group": "Pm-3m", "property": "orbital make-up of the electronic states", "method": {"name": "r²SCAN, with Löwdin's projections of the states", "program": "our DFT code", "known_error": "In our tests on 61 crystals, our DFT code and VASP agreed within 0.05 eV on a centre and 1 point on a share nine times in ten, but another choice of orbitals often changes a share by 10 to 60% of itself, and typically moves a centre by 0.1 eV, or by 0.3 for an early metal's d and 0.7 for a metal's p."}, "notes": ["Our DFT code projects the states on free atoms' orbitals, made orthogonal by Löwdin's method, and our own script averages over energy, so counts and shares are approximate.", "A shell's centre is the mean energy of the middle 80% of its filled states, over all its element's atoms, and its marks are the means around their 10% and 90% points. Its count includes its share of the bonds, so a formally empty shell has one too.", "What a shell has below the lowest energy that is counted, as in the 2s bands of N, O and F, is left out, so its count can be short.", "Energies are from the valence-band top, and states are counted down to −12 eV, or −17 for Pb 6s and Ge 4s. A shell may have gaps between its marks, so its centre is a mean and needn't be a level. Weight in a distant band can pull a mark far out, and the centre too.", "The shares of the highest filled and the lowest empty state are means over any states that are degenerate with them. Those within 0.3 eV can differ, since a flatter band nearby can outweigh that state.", "The rest of the states lies in shells that aren't named, such as most elements' outer s, or in no orbital, as between the atoms.", "These states are calculated without spin–orbit coupling, which would split Pb 6p.", "The remaining notes are on the crystal's structure and ground state.", "A real form can lie above another if it is made at high pressure or temperature. DFT can also misrank two forms, as r²SCAN puts rutile above anatase, and hcp Co above bcc."], "caution": "Some of these results are doubtful; see the notes after them.", "structure": {"cell": {"a": 3.84}, "sites": [["Pb", "1a", 0, 0, 0], ["Ge", "1b", 0.5, 0.5, 0.5], ["O", "3c", 0, 0.5, 0.5]], "relaxed_in": "r²SCAN", "starting_structure": "a calculated one from the Materials Project"}, "values": {"filled_shells": {"Pb 6s": {"electrons_per_atom": 1.9, "centre_eV": -5.01, "lower_mark_eV": -7.6, "upper_mark_eV": -0.5}, "Pb 6p": {"electrons_per_atom": 0.8, "centre_eV": -3.47, "lower_mark_eV": -5.6, "upper_mark_eV": -1.7}, "Ge 4s": {"electrons_per_atom": 0.6, "centre_eV": -8.61, "lower_mark_eV": -10.4, "upper_mark_eV": -4.3}, "Ge 4p": {"electrons_per_atom": 1.0, "centre_eV": -5.93, "lower_mark_eV": -8.3, "upper_mark_eV": -3.5}, "O 2p": {"electrons_per_atom": 5.0, "centre_eV": -2.9, "lower_mark_eV": -7.1, "upper_mark_eV": -0.9}}, "shares_within_0.3_eV_of_the_valence_band_top_percent": {"O 2p": 59, "Pb 6s": 37, "Ge 4p": 1, "Pb 6p": 1, "the rest": 1}, "shares_within_0.3_eV_of_the_conduction_band_bottom_percent": {"Ge 4s": 66, "O 2p": 6, "Ge 4p": 1, "the rest": 27}, "shares_of_the_highest_filled_state_percent": {"O 2p": 60, "Pb 6s": 37, "Ge 4p": 1, "the rest": 1}, "shares_of_the_lowest_empty_state_percent": {"Ge 4s": 72, "the rest": 28}}, "ground_state": {"method": "r²SCAN", "program": "our DFT code", "energy_above_hull_meV_per_atom": 177, "magnetic_order": "none"}, "notes_on_the_results": {"notes": ["At the conduction-band bottom the band is so light that few k-points lie near it, so the shares within 0.3 eV of it may be off by 10 points.", "The remaining notes are on the crystal's structure and ground state.", "The crystal lies 177 meV per atom above another structure of this formula, a measured one (COD 2209159) in space group R-3.", "In r²SCAN, a gap as narrow as this crystal's is often half the real one, or less."]}, "run_times": {"this_property": ["Our DFT code, r²SCAN single point with density of states (5 atoms, 8×8×8 k-mesh, 15×15×15 k-mesh for the density of states): 13 s on 4 vCPUs (Intel Xeon)."]}}